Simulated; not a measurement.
{"formula": "Sr3Au4In2", "space_group": "C2/m", "property": "plasma frequency and Fermi velocity", "method": {"name": "r²SCAN", "program": "The DFT code and BoltzTraP2 26.3.1", "known_error": "In our tests on 28 metals, its plasma frequencies missed the measured ones by 13% in the median and were mostly too high, most of all in the magnets Fe and FeSn, at 1.7 and 2.6 times the measured."}, "notes": ["BoltzTraP2 interpolated the bands from 5139 irreducible k-points. The sums over the Fermi surface are at 300 K, without spin–orbit coupling. The plasma frequency is Drude's, unscreened. All electrons are taken to have one mean free path λ, which isn't calculated. Correlations that make electrons heavier are left out."], "values": {"plasma_frequency_eV": 3.71, "rms_fermi_velocity_1e5_m_per_s": 5.02, "resistivity_times_mean_free_path_1e-16_ohm_m2": 20.4, "lowest_plasma_frequency_eV": 2.64, "highest_plasma_frequency_eV": 4.74, "resistivity_times_mean_free_path_along_best_axis_1e-16_ohm_m2": 12.3, "resistivity_times_mean_free_path_along_worst_axis_1e-16_ohm_m2": 34.7}, "structure": {"cell": {"a": 12.06, "b": 4.644, "c": 9.351, "beta": 113.93}, "sites": [["Sr", "2a", 0, 0, 0], ["Sr", "4i", 0.3677, 0, 0.3027], ["Au", "4i", 0.0849, 0, 0.4232], ["Au", "4i", 0.2804, 0, 0.932], ["In", "4i", 0.335, 0, 0.6656]], "relaxed_in": "r²SCAN", "starting_structure": "a calculated one from the Alexandria database"}, "ground_state": {"method": "r²SCAN", "program": "dft", "energy_above_hull_meV_per_atom": 22, "magnetic_order": "none"}, "notes_on_the_results": {"notes": ["The plasma frequency is 4.74 eV along b, 3.43 at 13° from [10−1] and 2.64 at 3° from [101], with a root mean square of 3.71. On their own k-mesh, these sums have 0.56 states per eV and atom at the Fermi level.", "The resistivity times λ is 12.3 × 10⁻¹⁶ Ω m² along b, 27.1 at 2° from [10−1] and 34.7 at 14° from [101], with a harmonic mean of 20.4."]}, "run_times": {"this_property": ["r²SCAN single point with band energies, 13 runs (9 atoms, 240 k-points): from 15 s (bands at 95 k-points) to 52 s (bands at 1,285 k-points) on 16 vCPUs (AMD EPYC), summing to 6.4 min.", "BoltzTraP2, band interpolation and Boltzmann transport, 4 runs (9 atoms, 6 bands): from 6 s (95 irreducible k-points) to 19 s (1,822 irreducible k-points) on 4 vCPUs (AMD EPYC), summing to 42 s.", "BoltzTraP2, band interpolation and Boltzmann transport (9 atoms, 6 bands, 5,139 irreducible k-points): 60 s on 32 vCPUs (AMD EPYC).", "Together these used 2.3 vCPU-hours."]}}